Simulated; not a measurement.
{"material": "amorphous La₀.₈Zn₀.₂O₁.₄ on GaN", "family": "amorphous insulators on GaN and silicon carbide", "design": {"channel": "GaN", "host": "La", "guest": "Zn", "share": 0.2, "nitrogen": 0}, "what": "one periodic stack of amorphous La₀.₈Zn₀.₂O₁.₄ and GaN(0001), with two interfaces", "formula": "Ga120La32Zn8H18N120O65", "method": "Quenched from the melt with the learned potential PET-MAD, and partly relaxed in r²SCAN with the channel's inner planes held. The barriers use this stack's line-up, HSE06 edges for the channel, and dielectric-dependent PBE0 edges for the vibrating glass. The channel is two mirrored halves, whose backs are capped with hydrogen and face each other across a gap.", "check_against_measurements": {"summary": "Barriers for holes were compared with 18 photoemission values from three groups, mostly of simple oxides on GaN. A change of insulator within one group's values was 0.63 eV off, against 1.03 eV for predicting no change, but among the metal oxides alone it was hardly better than predicting no change. Barriers for electrons failed the same check (1.6 eV off, no better than no change), and oxynitrides, the interface's own dipole and the other properties are unchecked.", "properties": {"barrier for holes": {"bar": "missed, with an error in a change of 0.63 eV, where 0.5 was allowed and predicting no change gives 1.03", "least_change_taken_as_resolved": "0.65 eV"}}, "failed": {"barrier for electrons": "an error in a change of 1.63 eV, against a bar of 0.50 and 1.60 for predicting no change"}}, "known_limit": "Against 12 measured cases on GaN and SiC, ten of this method's conduction edges were within about 0.8 eV, as often high as low. MgO's was about 3 eV too low, and that of an oxide of Al and Ti 1.5 eV too high. So a change in the barrier for electrons between insulators was no better than predicting none.", "caveats": ["By our own rule, a cell is partly crystallised if its cations' strongest Bragg peak is over half a perfect crystal's. Glassy ones have 0.15 to 0.4 of it, and some lie between.", "The hybrid's gaps of these glasses can miss those of real films by about 2 eV either way. Silica's is 9.9 eV against a measured 8.9 (Afanas'ev and Stesmans, 2000), and MgO's barriers on GaN are 2.3 eV for holes and 0.1 for electrons, against a measured 1.2 and 2.8 (Supardan and colleagues, 2019)."], "against_photoemission": "This very pair wasn't compared. In the check's La₂O₃ on GaN, the barrier for holes is 0.97 eV below one group's measured value. This design may miss by another amount.", "quench_ps": 13.8, "partly_crystallised": false, "strongest_bragg_peak_of_the_cations": 0.29, "barriers_ev": {"electrons": 1.781, "holes": -0.113}, "r2scan_gap_at_one_k_point_ev": 1.819, "largest_force_left_ev_angstrom": 0.271, "structure_from_learned_potential": {"lattice_angstrom": [[9.567, 5.524, 0.0], [-9.567, 5.524, 0.0], [0.0, 0.0, 46.949]], "sites_fractional": [["Ga", 0.0013, 0.5013, 0.5993], ["Ga", 0.168, 0.8342, 0.5957], ["Ga", 0.0001, 0.0056, 0.5966], ["Ga", 0.1703, 0.3373, 0.5887], ["Ga", 0.3395, 0.6747, 0.5978], ["Ga", 0.3359, 0.1671, 0.5995], ["Ga", 0.4951, 0.4937, 0.5998], ["Ga", 0.667, 0.8319, 0.5868], ["Ga", 0.5025, 0.0089, 0.5977], ["Ga", 0.6714, 0.3429, 0.5998], ["Ga", 0.8375, 0.6743, 0.5979], ["Ga", 0.8264, 0.1638, 0.5993], ["N", 0.1691, 0.6649, 0.584], ["N", 0.3354, 0.0027, 0.5834], ["N", 0.1714, 0.1702, 0.5835], ["N", 0.3366, 0.5065, 0.5835], ["N", 0.5032, 0.8411, 0.5829], ["N", 0.5012, 0.3334, 0.5847], ["N", 0.6619, 0.6612, 0.5841], ["N", 0.8322, 0.0028, 0.5826], ["N", 0.669, 0.1747, 0.5844], ["N", 0.8382, 0.5064, 0.5844], ["N", 0.0026, 0.8405, 0.5831], ["N", 0.9975, 0.3301, 0.585], ["Ga", 0.1663, 0.6658, 0.5425], ["Ga", 0.3337, 0.0008, 0.5422], ["Ga", 0.1682, 0.165, 0.5414], ["Ga", 0.3365, 0.5032, 0.5413], ["Ga", 0.4976, 0.8348, 0.5409], ["Ga", 0.5004, 0.3325, 0.5431], ["Ga", 0.6663, 0.6624, 0.5414], ["Ga", 0.8359, 0.0033, 0.5408], ["Ga", 0.6667, 0.1683, 0.5428], ["Ga", 0.8336, 0.5001, 0.5429], ["Ga", 0.0003, 0.8337, 0.542], ["Ga", 0.9973, 0.3333, 0.5419], ["N", 0.0, 0.5, 0.5287], ["N", 0.1667, 0.8333, 0.5287], ["N", 0.0, 0.0, 0.5287], ["N", 0.1667, 0.3333, 0.5287], ["N", 0.3333, 0.6667, 0.5287], ["N", 0.3333, 0.1667, 0.5287], ["N", 0.5, 0.5, 0.5287], ["N", 0.6667, 0.8333, 0.5287], ["N", 0.5, 0.0, 0.5287], ["N", 0.6667, 0.3333, 0.5287], ["N", 0.8333, 0.6667, 0.5287], ["N", 0.8333, 0.1667, 0.5287], ["Ga", 0.0, 0.5, 0.487], ["Ga", 0.1667, 0.8333, 0.487], ["Ga", 0.0, 0.0, 0.487], ["Ga", 0.1667, 0.3333, 0.487], ["Ga", 0.3333, 0.6667, 0.487], ["Ga", 0.3333, 0.1667, 0.487], ["Ga", 0.5, 0.5, 0.487], ["Ga", 0.6667, 0.8333, 0.487], ["Ga", 0.5, 0.0, 0.487], ["Ga", 0.6667, 0.3333, 0.487], ["Ga", 0.8333, 0.6667, 0.487], ["Ga", 0.8333, 0.1667, 0.487], ["N", 0.1667, 0.6667, 0.4733], ["N", 0.3333, 1.0, 0.4733], ["N", 0.1667, 0.1667, 0.4733], ["N", 0.3333, 0.5, 0.4733], ["N", 0.5, 0.8333, 0.4733], ["N", 0.5, 0.3333, 0.4733], ["N", 0.6667, 0.6667, 0.4733], ["N", 0.8333, 1.0, 0.4733], ["N", 0.6667, 0.1667, 0.4733], ["N", 0.8333, 0.5, 0.4733], ["N", 0.0, 0.8333, 0.4733], ["N", 1.0, 0.3333, 0.4733], ["Ga", 0.1667, 0.6667, 0.4317], ["Ga", 0.3333, 1.0, 0.4317], ["Ga", 0.1667, 0.1667, 0.4317], ["Ga", 0.3333, 0.5, 0.4317], ["Ga", 0.5, 0.8333, 0.4317], ["Ga", 0.5, 0.3333, 0.4317], ["Ga", 0.6667, 0.6667, 0.4317], ["Ga", 0.8333, 1.0, 0.4317], ["Ga", 0.6667, 0.1667, 0.4317], ["Ga", 0.8333, 0.5, 0.4317], ["Ga", 0.0, 0.8333, 0.4317], ["Ga", 1.0, 0.3333, 0.4317], ["N", 0.0, 0.5, 0.418], ["N", 0.1667, 0.8333, 0.418], ["N", 0.0, 0.0, 0.418], ["N", 0.1667, 0.3333, 0.418], ["N", 0.3333, 0.6667, 0.418], ["N", 0.3333, 0.1667, 0.418], ["N", 0.5, 0.5, 0.418], ["N", 0.6667, 0.8333, 0.418], ["N", 0.5, 0.0, 0.418], ["N", 0.6667, 0.3333, 0.418], ["N", 0.8333, 0.6667, 0.418], ["N", 0.8333, 0.1667, 0.418], ["Ga", 0.0, 0.5, 0.3763], ["Ga", 0.1667, 0.8333, 0.3763], ["Ga", 0.0, 0.0, 0.3763], ["Ga", 0.1667, 0.3333, 0.3763], ["Ga", 0.3333, 0.6667, 0.3763], ["Ga", 0.3333, 0.1667, 0.3763], ["Ga", 0.5, 0.5, 0.3763], ["Ga", 0.6667, 0.8333, 0.3763], ["Ga", 0.5, 0.0, 0.3763], ["Ga", 0.6667, 0.3333, 0.3763], ["Ga", 0.8333, 0.6667, 0.3763], ["Ga", 0.8333, 0.1667, 0.3763], ["N", 0.1667, 0.6667, 0.3627], ["N", 0.3333, 1.0, 0.3627], ["N", 0.1667, 0.1667, 0.3627], ["N", 0.3333, 0.5, 0.3627], ["N", 0.5, 0.8333, 0.3627], ["N", 0.5, 0.3333, 0.3627], ["N", 0.6667, 0.6667, 0.3627], ["N", 0.8333, 1.0, 0.3627], ["N", 0.6667, 0.1667, 0.3627], ["N", 0.8333, 0.5, 0.3627], ["N", 0.0, 0.8333, 0.3627], ["N", 1.0, 0.3333, 0.3627], ["H", 0.3333, 1.0, 0.341], ["H", 0.1667, 0.1667, 0.341], ["H", 0.3333, 0.5, 0.341], ["H", 0.5, 0.8333, 0.341], ["H", 0.6667, 0.6667, 0.341], ["H", 0.6667, 0.1667, 0.341], ["H", 0.8333, 0.5, 0.341], ["H", 0.0, 0.8333, 0.341], ["H", 1.0, 0.3333, 0.341], ["Ga", 0.9923, 0.497, 0.9974], ["Ga", 0.1639, 0.8322, 0.9981], ["Ga", 0.9953, 0.9965, 0.9974], ["Ga", 0.1654, 0.3321, 0.0003], ["Ga", 0.3304, 0.6628, 0.0087], ["Ga", 0.3308, 0.1626, 0.0092], ["Ga", 0.5006, 0.4982, 0.998], ["Ga", 0.6628, 0.8282, 0.0004], ["Ga", 0.4964, 0.9939, 0.0009], ["Ga", 0.6589, 0.3214, 0.9994], ["Ga", 0.8297, 0.6651, 0.9979], ["Ga", 0.8269, 0.1606, 0.9986], ["N", 0.1616, 0.6634, 0.0127], ["N", 0.3296, 0.9946, 0.0145], ["N", 0.1621, 0.1626, 0.0135], ["N", 0.3337, 0.4966, 0.0141], ["N", 0.4974, 0.8289, 0.0153], ["N", 0.4977, 0.3315, 0.0141], ["N", 0.6635, 0.6621, 0.0135], ["N", 0.8313, 0.9975, 0.013], ["N", 0.6635, 0.1598, 0.0141], ["N", 0.8259, 0.4945, 0.0123], ["N", 0.9982, 0.832, 0.0125], ["N", 0.9955, 0.3303, 0.0122], ["Ga", 0.1634, 0.666, 0.0557], ["Ga", 0.3328, 0.997, 0.0565], ["Ga", 0.1633, 0.1654, 0.0561], ["Ga", 0.3342, 0.4978, 0.0562], ["Ga", 0.5021, 0.8345, 0.0568], ["Ga", 0.5026, 0.3357, 0.0562], ["Ga", 0.667, 0.6662, 0.0549], ["Ga", 0.8335, 0.0002, 0.0548], ["Ga", 0.6673, 0.1665, 0.0554], ["Ga", 0.8325, 0.4999, 0.0543], ["Ga", 0.9991, 0.8332, 0.0543], ["Ga", 0.9984, 0.3331, 0.0545], ["N", 0.0, 0.5, 0.069], ["N", 0.1667, 0.8333, 0.069], ["N", 0.0, 0.0, 0.069], ["N", 0.1667, 0.3333, 0.069], ["N", 0.3333, 0.6667, 0.069], ["N", 0.3333, 0.1667, 0.069], ["N", 0.5, 0.5, 0.069], ["N", 0.6667, 0.8333, 0.069], ["N", 0.5, 0.0, 0.069], ["N", 0.6667, 0.3333, 0.069], ["N", 0.8333, 0.6667, 0.069], ["N", 0.8333, 0.1667, 0.069], ["Ga", 0.0, 0.5, 0.1106], ["Ga", 0.1667, 0.8333, 0.1106], ["Ga", 0.0, 0.0, 0.1106], ["Ga", 0.1667, 0.3333, 0.1106], ["Ga", 0.3333, 0.6667, 0.1106], ["Ga", 0.3333, 0.1667, 0.1106], ["Ga", 0.5, 0.5, 0.1106], ["Ga", 0.6667, 0.8333, 0.1106], ["Ga", 0.5, 0.0, 0.1106], ["Ga", 0.6667, 0.3333, 0.1106], ["Ga", 0.8333, 0.6667, 0.1106], ["Ga", 0.8333, 0.1667, 0.1106], ["N", 0.1667, 0.6667, 0.1243], ["N", 0.3333, 1.0, 0.1243], ["N", 0.1667, 0.1667, 0.1243], ["N", 0.3333, 0.5, 0.1243], ["N", 0.5, 0.8333, 0.1243], ["N", 0.5, 0.3333, 0.1243], ["N", 0.6667, 0.6667, 0.1243], ["N", 0.8333, 1.0, 0.1243], ["N", 0.6667, 0.1667, 0.1243], ["N", 0.8333, 0.5, 0.1243], ["N", 0.0, 0.8333, 0.1243], ["N", 1.0, 0.3333, 0.1243], ["Ga", 0.1667, 0.6667, 0.166], ["Ga", 0.3333, 1.0, 0.166], ["Ga", 0.1667, 0.1667, 0.166], ["Ga", 0.3333, 0.5, 0.166], ["Ga", 0.5, 0.8333, 0.166], ["Ga", 0.5, 0.3333, 0.166], ["Ga", 0.6667, 0.6667, 0.166], ["Ga", 0.8333, 1.0, 0.166], ["Ga", 0.6667, 0.1667, 0.166], ["Ga", 0.8333, 0.5, 0.166], ["Ga", 0.0, 0.8333, 0.166], ["Ga", 1.0, 0.3333, 0.166], ["N", 0.0, 0.5, 0.1796], ["N", 0.1667, 0.8333, 0.1796], ["N", 0.0, 0.0, 0.1796], ["N", 0.1667, 0.3333, 0.1796], ["N", 0.3333, 0.6667, 0.1796], ["N", 0.3333, 0.1667, 0.1796], ["N", 0.5, 0.5, 0.1796], ["N", 0.6667, 0.8333, 0.1796], ["N", 0.5, 0.0, 0.1796], ["N", 0.6667, 0.3333, 0.1796], ["N", 0.8333, 0.6667, 0.1796], ["N", 0.8333, 0.1667, 0.1796], ["Ga", 0.0, 0.5, 0.2213], ["Ga", 0.1667, 0.8333, 0.2213], ["Ga", 0.0, 0.0, 0.2213], ["Ga", 0.1667, 0.3333, 0.2213], ["Ga", 0.3333, 0.6667, 0.2213], ["Ga", 0.3333, 0.1667, 0.2213], ["Ga", 0.5, 0.5, 0.2213], ["Ga", 0.6667, 0.8333, 0.2213], ["Ga", 0.5, 0.0, 0.2213], ["Ga", 0.6667, 0.3333, 0.2213], ["Ga", 0.8333, 0.6667, 0.2213], ["Ga", 0.8333, 0.1667, 0.2213], ["N", 0.1667, 0.6667, 0.2349], ["N", 0.3333, 1.0, 0.2349], ["N", 0.1667, 0.1667, 0.2349], ["N", 0.3333, 0.5, 0.2349], ["N", 0.5, 0.8333, 0.2349], ["N", 0.5, 0.3333, 0.2349], ["N", 0.6667, 0.6667, 0.2349], ["N", 0.8333, 1.0, 0.2349], ["N", 0.6667, 0.1667, 0.2349], ["N", 0.8333, 0.5, 0.2349], ["N", 0.0, 0.8333, 0.2349], ["N", 1.0, 0.3333, 0.2349], ["H", 0.3333, 1.0, 0.2566], ["H", 0.1667, 0.1667, 0.2566], ["H", 0.3333, 0.5, 0.2566], ["H", 0.5, 0.8333, 0.2566], ["H", 0.6667, 0.6667, 0.2566], ["H", 0.6667, 0.1667, 0.2566], ["H", 0.8333, 0.5, 0.2566], ["H", 0.0, 0.8333, 0.2566], ["H", 1.0, 0.3333, 0.2566], ["La", 0.2285, 0.0537, 0.7952], ["Zn", 0.3421, 0.9924, 0.6534], ["O", 0.3546, 0.0168, 0.8332], ["O", 0.6875, 0.3709, 0.6387], ["O", 0.408, 0.6589, 0.9101], ["La", 0.6249, 0.8918, 0.6565], ["O", 0.651, 0.8264, 0.9619], ["O", 0.4782, 0.9633, 0.9633], ["O", 0.2104, 0.0835, 0.8993], ["La", 0.9924, 0.4088, 0.7259], ["O", 0.0543, 0.1312, 0.7855], ["O", 0.1661, 0.7893, 0.8962], ["O", 0.3803, 0.9452, 0.7769], ["Zn", 0.6207, 0.1161, 0.9419], ["La", 0.6862, 0.22, 0.6739], ["O", 0.5691, 0.7027, 0.6823], ["O", 0.0513, 0.3369, 0.8456], ["O", 0.0353, 0.8545, 0.8143], ["O", 0.3888, 0.7617, 0.8509], ["Zn", 0.8125, 0.982, 0.9432], ["O", 0.3144, 0.2578, 0.8424], ["O", 0.1751, 0.8276, 0.6341], ["O", 0.3199, 0.1434, 0.6381], ["La", 0.4004, 0.9826, 0.7279], ["O", 0.5231, 0.024, 0.9048], ["O", 0.8287, 0.6726, 0.9591], ["O", 0.3508, 0.5187, 0.8085], ["O", 0.7918, 0.952, 0.7489], ["La", 0.0145, 0.3382, 0.9335], ["La", 0.435, 0.1495, 0.8761], ["La", 0.5162, 0.4507, 0.8173], ["La", 0.1765, 0.7823, 0.8472], ["O", 0.8997, 0.1867, 0.7028], ["La", 0.6147, 0.672, 0.9264], ["O", 0.5109, 0.0129, 0.6372], ["La", 0.0238, 0.8465, 0.9279], ["O", 0.4927, 0.1945, 0.7007], ["O", 0.7293, 0.6741, 0.8088], ["La", 0.8077, 0.7326, 0.8585], ["O", 0.1871, 0.3355, 0.9005], ["La", 0.6306, 0.9455, 0.8671], ["O", 0.9895, 0.0382, 0.6341], ["La", 0.4033, 0.7528, 0.798], ["O", 0.1513, 0.6304, 0.807], ["O", 0.811, 0.1502, 0.9578], ["La", 0.8608, 0.367, 0.857], ["O", 0.5196, 0.3484, 0.9046], ["La", 0.3401, 0.8157, 0.9279], ["O", 0.8076, 0.6173, 0.7492], ["La", 0.3205, 0.2815, 0.9329], ["La", 0.3373, 0.541, 0.8681], ["O", 0.9804, 0.4945, 0.9584], ["O", 0.1656, 0.9776, 0.7455], ["O", 0.9807, 0.6578, 0.6825], ["O", 0.6309, 0.9416, 0.8117], ["La", 0.0998, 0.1597, 0.8652], ["La", 0.8341, 0.9255, 0.7995], ["Zn", 0.7237, 0.059, 0.7299], ["La", 0.7534, 0.4612, 0.9312], ["O", 0.7579, 0.9075, 0.9046], ["O", 0.5652, 0.6039, 0.8612], ["La", 0.6667, 0.7139, 0.7268], ["La", 0.0317, 0.0834, 0.7326], ["O", 0.8656, 0.974, 0.848], ["O", 0.3908, 0.7083, 0.6357], ["Zn", 0.3089, 0.5929, 0.7345], ["O", 0.444, 0.4521, 0.6368], ["O", 0.1837, 0.3388, 0.962], ["O", 0.916, 0.8631, 0.7074], ["La", 0.1136, 0.3867, 0.7979], ["O", 0.2233, 0.4588, 0.6761], ["O", 0.6216, 0.2762, 0.9613], ["O", 0.6863, 0.3772, 0.8021], ["O", 0.8505, 0.3513, 0.9036], ["O", 0.1976, 0.3913, 0.7451], ["O", 0.4774, 0.7089, 0.7516], ["Zn", 0.4093, 0.5728, 0.6604], ["O", 0.5942, 0.984, 0.6962], ["La", 0.0328, 0.8954, 0.6634], ["O", 0.9409, 0.4133, 0.7706], ["La", 0.035, 0.2431, 0.6607], ["O", 0.6532, 0.1618, 0.8509], ["O", 0.1843, 0.6503, 0.7211], ["La", 0.5818, 0.1212, 0.8017], ["O", 0.1759, 0.8397, 0.9594], ["O", 0.8464, 0.7022, 0.6358], ["O", 0.0003, 0.485, 0.6381], ["La", 0.9007, 0.5955, 0.7968], ["La", 0.186, 0.6638, 0.6676], ["O", 0.7958, 0.3923, 0.7065], ["Zn", 0.3574, 0.3732, 0.7504], ["O", 0.4998, 0.4819, 0.9593], ["La", 0.6433, 0.3659, 0.7436], ["O", 0.914, 0.5926, 0.8468], ["O", 0.1463, 0.1503, 0.6874], ["O", 0.6337, 0.1453, 0.7498], ["O", 0.4197, 0.2837, 0.7754], ["O", 0.806, 0.1422, 0.6382], ["La", 0.3852, 0.3016, 0.6785], ["O", 0.2479, 0.8995, 0.688], ["La", 0.0256, 0.7488, 0.7277], ["Zn", 0.8513, 0.5429, 0.6533], ["O", 0.9942, 0.0101, 0.9579], ["O", 0.5006, 0.4514, 0.7215], ["O", 0.8188, 0.6664, 0.9033]]}, "structure_after_r2scan": {"lattice_angstrom": [[9.567, 5.524, 0.0], [-9.567, 5.524, 0.0], [0.0, 0.0, 46.949]], "sites_fractional": [["Ga", 0.0047, 0.4995, 0.6002], ["Ga", 0.1683, 0.8347, 0.5962], ["Ga", 0.0008, 0.0076, 0.5973], ["Ga", 0.1705, 0.3371, 0.5896], ["Ga", 0.3389, 0.6751, 0.5985], ["Ga", 0.3367, 0.1669, 0.6006], ["Ga", 0.4932, 0.4921, 0.6], ["Ga", 0.6668, 0.8311, 0.5876], ["Ga", 0.5036, 0.01, 0.5981], ["Ga", 0.6729, 0.3444, 0.6003], ["Ga", 0.8378, 0.6764, 0.5983], ["Ga", 0.828, 0.1653, 0.5998], ["N", 0.1692, 0.6657, 0.5841], ["N", 0.3362, 0.0031, 0.5836], ["N", 0.1732, 0.1707, 0.5835], ["N", 0.3362, 0.5071, 0.5835], ["N", 0.5034, 0.8414, 0.5831], ["N", 0.5018, 0.3332, 0.585], ["N", 0.6607, 0.66, 0.5839], ["N", 0.8317, 0.0025, 0.5829], ["N", 0.6704, 0.1763, 0.5846], ["N", 0.8415, 0.5082, 0.5852], ["N", 0.0032, 0.842, 0.5834], ["N", 0.9975, 0.3288, 0.5843], ["Ga", 0.1662, 0.6658, 0.5429], ["Ga", 0.3339, 0.001, 0.5427], ["Ga", 0.1686, 0.1653, 0.5418], ["Ga", 0.3361, 0.5031, 0.5418], ["Ga", 0.4978, 0.8349, 0.5414], ["Ga", 0.5003, 0.3322, 0.5436], ["Ga", 0.666, 0.6624, 0.5418], ["Ga", 0.8356, 0.0031, 0.5413], ["Ga", 0.6669, 0.1686, 0.5432], ["Ga", 0.8342, 0.5004, 0.5436], ["Ga", 0.0006, 0.8341, 0.5424], ["Ga", 0.9974, 0.3331, 0.5422], ["N", 0.0, 0.5, 0.5287], ["N", 0.1667, 0.8333, 0.5287], ["N", 0.0, 0.0, 0.5287], ["N", 0.1667, 0.3333, 0.5287], ["N", 0.3333, 0.6667, 0.5287], ["N", 0.3333, 0.1667, 0.5287], ["N", 0.5, 0.5, 0.5287], ["N", 0.6667, 0.8333, 0.5287], ["N", 0.5, 0.0, 0.5287], ["N", 0.6667, 0.3333, 0.5287], ["N", 0.8333, 0.6667, 0.5287], ["N", 0.8333, 0.1667, 0.5287], ["Ga", 0.0, 0.5, 0.487], ["Ga", 0.1667, 0.8333, 0.487], ["Ga", 0.0, 0.0, 0.487], ["Ga", 0.1667, 0.3333, 0.487], ["Ga", 0.3333, 0.6667, 0.487], ["Ga", 0.3333, 0.1667, 0.487], ["Ga", 0.5, 0.5, 0.487], ["Ga", 0.6667, 0.8333, 0.487], ["Ga", 0.5, 0.0, 0.487], ["Ga", 0.6667, 0.3333, 0.487], ["Ga", 0.8333, 0.6667, 0.487], ["Ga", 0.8333, 0.1667, 0.487], ["N", 0.1667, 0.6667, 0.4733], ["N", 0.3333, 1.0, 0.4733], ["N", 0.1667, 0.1667, 0.4733], ["N", 0.3333, 0.5, 0.4733], ["N", 0.5, 0.8333, 0.4733], ["N", 0.5, 0.3333, 0.4733], ["N", 0.6667, 0.6667, 0.4733], ["N", 0.8333, 1.0, 0.4733], ["N", 0.6667, 0.1667, 0.4733], ["N", 0.8333, 0.5, 0.4733], ["N", 0.0, 0.8333, 0.4733], ["N", 1.0, 0.3333, 0.4733], ["Ga", 0.1667, 0.6667, 0.4317], ["Ga", 0.3333, 1.0, 0.4317], ["Ga", 0.1667, 0.1667, 0.4317], ["Ga", 0.3333, 0.5, 0.4317], ["Ga", 0.5, 0.8333, 0.4317], ["Ga", 0.5, 0.3333, 0.4317], ["Ga", 0.6667, 0.6667, 0.4317], ["Ga", 0.8333, 1.0, 0.4317], ["Ga", 0.6667, 0.1667, 0.4317], ["Ga", 0.8333, 0.5, 0.4317], ["Ga", 0.0, 0.8333, 0.4317], ["Ga", 1.0, 0.3333, 0.4317], ["N", 0.0, 0.5, 0.418], ["N", 0.1667, 0.8333, 0.418], ["N", 0.0, 0.0, 0.418], ["N", 0.1667, 0.3333, 0.418], ["N", 0.3333, 0.6667, 0.418], ["N", 0.3333, 0.1667, 0.418], ["N", 0.5, 0.5, 0.418], ["N", 0.6667, 0.8333, 0.418], ["N", 0.5, 0.0, 0.418], ["N", 0.6667, 0.3333, 0.418], ["N", 0.8333, 0.6667, 0.418], ["N", 0.8333, 0.1667, 0.418], ["Ga", 0.0, 0.5, 0.3763], ["Ga", 0.1667, 0.8333, 0.3763], ["Ga", 0.0, 0.0, 0.3763], ["Ga", 0.1667, 0.3333, 0.3763], ["Ga", 0.3333, 0.6667, 0.3763], ["Ga", 0.3333, 0.1667, 0.3763], ["Ga", 0.5, 0.5, 0.3763], ["Ga", 0.6667, 0.8333, 0.3763], ["Ga", 0.5, 0.0, 0.3763], ["Ga", 0.6667, 0.3333, 0.3763], ["Ga", 0.8333, 0.6667, 0.3763], ["Ga", 0.8333, 0.1667, 0.3763], ["N", 0.1667, 0.6667, 0.3627], ["N", 0.3333, 1.0, 0.3627], ["N", 0.1667, 0.1667, 0.3627], ["N", 0.3333, 0.5, 0.3627], ["N", 0.5, 0.8333, 0.3627], ["N", 0.5, 0.3333, 0.3627], ["N", 0.6667, 0.6667, 0.3627], ["N", 0.8333, 1.0, 0.3627], ["N", 0.6667, 0.1667, 0.3627], ["N", 0.8333, 0.5, 0.3627], ["N", 0.0, 0.8333, 0.3627], ["N", 1.0, 0.3333, 0.3627], ["H", 0.3333, 1.0, 0.341], ["H", 0.1667, 0.1667, 0.341], ["H", 0.3333, 0.5, 0.341], ["H", 0.5, 0.8333, 0.341], ["H", 0.6667, 0.6667, 0.341], ["H", 0.6667, 0.1667, 0.341], ["H", 0.8333, 0.5, 0.341], ["H", 0.0, 0.8333, 0.341], ["H", 1.0, 0.3333, 0.341], ["Ga", 0.9937, 0.4965, 0.9975], ["Ga", 0.1648, 0.8311, 0.9978], ["Ga", 0.9972, 0.9962, 0.9984], ["Ga", 0.1667, 0.3322, 0.9999], ["Ga", 0.3323, 0.6634, 0.0079], ["Ga", 0.3324, 0.1636, 0.0081], ["Ga", 0.5044, 0.4998, 0.9976], ["Ga", 0.6641, 0.8291, 0.0001], ["Ga", 0.4973, 0.9953, 0.0015], ["Ga", 0.662, 0.3224, 0.9994], ["Ga", 0.8315, 0.6663, 0.9976], ["Ga", 0.8289, 0.1607, 0.9992], ["N", 0.1632, 0.663, 0.013], ["N", 0.3294, 0.9952, 0.0146], ["N", 0.1642, 0.1637, 0.0139], ["N", 0.336, 0.4974, 0.0138], ["N", 0.4987, 0.8296, 0.0154], ["N", 0.4996, 0.3318, 0.014], ["N", 0.6655, 0.6638, 0.0137], ["N", 0.8325, 0.9973, 0.0136], ["N", 0.6652, 0.1603, 0.0147], ["N", 0.828, 0.4957, 0.0126], ["N", 0.0003, 0.8316, 0.0129], ["N", 0.9975, 0.3305, 0.0127], ["Ga", 0.1636, 0.666, 0.0553], ["Ga", 0.3324, 0.9973, 0.0561], ["Ga", 0.1638, 0.1656, 0.0558], ["Ga", 0.3344, 0.4979, 0.0557], ["Ga", 0.5021, 0.8344, 0.0565], ["Ga", 0.5025, 0.3356, 0.0557], ["Ga", 0.6673, 0.6665, 0.0546], ["Ga", 0.8334, 0.0001, 0.0547], ["Ga", 0.6676, 0.1667, 0.0554], ["Ga", 0.8326, 0.5002, 0.054], ["Ga", 0.9993, 0.8328, 0.0542], ["Ga", 0.9986, 0.3331, 0.0543], ["N", 0.0, 0.5, 0.069], ["N", 0.1667, 0.8333, 0.069], ["N", 0.0, 0.0, 0.069], ["N", 0.1667, 0.3333, 0.069], ["N", 0.3333, 0.6667, 0.069], ["N", 0.3333, 0.1667, 0.069], ["N", 0.5, 0.5, 0.069], ["N", 0.6667, 0.8333, 0.069], ["N", 0.5, 0.0, 0.069], ["N", 0.6667, 0.3333, 0.069], ["N", 0.8333, 0.6667, 0.069], ["N", 0.8333, 0.1667, 0.069], ["Ga", 0.0, 0.5, 0.1106], ["Ga", 0.1667, 0.8333, 0.1106], ["Ga", 0.0, 0.0, 0.1106], ["Ga", 0.1667, 0.3333, 0.1106], ["Ga", 0.3333, 0.6667, 0.1106], ["Ga", 0.3333, 0.1667, 0.1106], ["Ga", 0.5, 0.5, 0.1106], ["Ga", 0.6667, 0.8333, 0.1106], ["Ga", 0.5, 0.0, 0.1106], ["Ga", 0.6667, 0.3333, 0.1106], ["Ga", 0.8333, 0.6667, 0.1106], ["Ga", 0.8333, 0.1667, 0.1106], ["N", 0.1667, 0.6667, 0.1243], ["N", 0.3333, 1.0, 0.1243], ["N", 0.1667, 0.1667, 0.1243], ["N", 0.3333, 0.5, 0.1243], ["N", 0.5, 0.8333, 0.1243], ["N", 0.5, 0.3333, 0.1243], ["N", 0.6667, 0.6667, 0.1243], ["N", 0.8333, 1.0, 0.1243], ["N", 0.6667, 0.1667, 0.1243], ["N", 0.8333, 0.5, 0.1243], ["N", 0.0, 0.8333, 0.1243], ["N", 1.0, 0.3333, 0.1243], ["Ga", 0.1667, 0.6667, 0.166], ["Ga", 0.3333, 1.0, 0.166], ["Ga", 0.1667, 0.1667, 0.166], ["Ga", 0.3333, 0.5, 0.166], ["Ga", 0.5, 0.8333, 0.166], ["Ga", 0.5, 0.3333, 0.166], ["Ga", 0.6667, 0.6667, 0.166], ["Ga", 0.8333, 1.0, 0.166], ["Ga", 0.6667, 0.1667, 0.166], ["Ga", 0.8333, 0.5, 0.166], ["Ga", 0.0, 0.8333, 0.166], ["Ga", 1.0, 0.3333, 0.166], ["N", 0.0, 0.5, 0.1796], ["N", 0.1667, 0.8333, 0.1796], ["N", 0.0, 0.0, 0.1796], ["N", 0.1667, 0.3333, 0.1796], ["N", 0.3333, 0.6667, 0.1796], ["N", 0.3333, 0.1667, 0.1796], ["N", 0.5, 0.5, 0.1796], ["N", 0.6667, 0.8333, 0.1796], ["N", 0.5, 0.0, 0.1796], ["N", 0.6667, 0.3333, 0.1796], ["N", 0.8333, 0.6667, 0.1796], ["N", 0.8333, 0.1667, 0.1796], ["Ga", 0.0, 0.5, 0.2213], ["Ga", 0.1667, 0.8333, 0.2213], ["Ga", 0.0, 0.0, 0.2213], ["Ga", 0.1667, 0.3333, 0.2213], ["Ga", 0.3333, 0.6667, 0.2213], ["Ga", 0.3333, 0.1667, 0.2213], ["Ga", 0.5, 0.5, 0.2213], ["Ga", 0.6667, 0.8333, 0.2213], ["Ga", 0.5, 0.0, 0.2213], ["Ga", 0.6667, 0.3333, 0.2213], ["Ga", 0.8333, 0.6667, 0.2213], ["Ga", 0.8333, 0.1667, 0.2213], ["N", 0.1667, 0.6667, 0.2349], ["N", 0.3333, 1.0, 0.2349], ["N", 0.1667, 0.1667, 0.2349], ["N", 0.3333, 0.5, 0.2349], ["N", 0.5, 0.8333, 0.2349], ["N", 0.5, 0.3333, 0.2349], ["N", 0.6667, 0.6667, 0.2349], ["N", 0.8333, 1.0, 0.2349], ["N", 0.6667, 0.1667, 0.2349], ["N", 0.8333, 0.5, 0.2349], ["N", 0.0, 0.8333, 0.2349], ["N", 1.0, 0.3333, 0.2349], ["H", 0.3333, 1.0, 0.2566], ["H", 0.1667, 0.1667, 0.2566], ["H", 0.3333, 0.5, 0.2566], ["H", 0.5, 0.8333, 0.2566], ["H", 0.6667, 0.6667, 0.2566], ["H", 0.6667, 0.1667, 0.2566], ["H", 0.8333, 0.5, 0.2566], ["H", 0.0, 0.8333, 0.2566], ["H", 1.0, 0.3333, 0.2566], ["La", 0.227, 0.0435, 0.7924], ["Zn", 0.3445, 0.9888, 0.6537], ["O", 0.3473, 0.037, 0.8345], ["O", 0.6898, 0.3767, 0.6392], ["O", 0.4045, 0.6367, 0.9147], ["La", 0.6324, 0.8968, 0.6565], ["O", 0.6517, 0.8306, 0.9619], ["O", 0.4762, 0.9686, 0.9642], ["O", 0.2084, 0.099, 0.9022], ["La", 0.979, 0.3929, 0.7316], ["O", 0.0568, 0.1213, 0.7855], ["O", 0.2213, 0.8472, 0.8947], ["O", 0.3777, 0.9356, 0.7781], ["Zn", 0.6277, 0.1156, 0.9428], ["La", 0.6879, 0.223, 0.6752], ["O", 0.5848, 0.7052, 0.6797], ["O", 0.021, 0.3115, 0.8438], ["O", 0.04, 0.8403, 0.811], ["O", 0.4033, 0.7708, 0.8527], ["Zn", 0.8205, 0.9844, 0.944], ["O", 0.3084, 0.3228, 0.8444], ["O", 0.1742, 0.8286, 0.6343], ["O", 0.3222, 0.1421, 0.639], ["La", 0.4003, 0.9689, 0.7285], ["O", 0.5415, 0.0119, 0.9074], ["O", 0.8319, 0.676, 0.9593], ["O", 0.3819, 0.5111, 0.7926], ["O", 0.7881, 0.9473, 0.7492], ["La", 0.011, 0.3342, 0.9329], ["La", 0.4287, 0.1136, 0.8815], ["La", 0.5237, 0.4439, 0.8192], ["La", 0.1943, 0.783, 0.8449], ["O", 0.894, 0.1851, 0.7022], ["La", 0.634, 0.6824, 0.9256], ["O", 0.5151, 0.0173, 0.6371], ["La", 0.0417, 0.866, 0.927], ["O", 0.4928, 0.1985, 0.7018], ["O", 0.7298, 0.6658, 0.8113], ["La", 0.8254, 0.7344, 0.8591], ["O", 0.1786, 0.3473, 0.8992], ["La", 0.6416, 0.9354, 0.8658], ["O", 0.9943, 0.0493, 0.6342], ["La", 0.415, 0.7438, 0.7917], ["O", 0.1861, 0.6207, 0.8096], ["O", 0.8147, 0.1482, 0.9593], ["La", 0.847, 0.3593, 0.8556], ["O", 0.5292, 0.336, 0.9038], ["La", 0.3511, 0.8113, 0.929], ["O", 0.7979, 0.6107, 0.7504], ["La", 0.3332, 0.3124, 0.929], ["La", 0.3483, 0.5478, 0.8694], ["O", 0.9834, 0.492, 0.959], ["O", 0.1616, 0.9658, 0.744], ["O", 0.975, 0.6652, 0.6792], ["O", 0.6333, 0.9355, 0.8101], ["La", 0.0984, 0.165, 0.865], ["La", 0.8372, 0.9192, 0.799], ["Zn", 0.7221, 0.0546, 0.7298], ["La", 0.7601, 0.4628, 0.9308], ["O", 0.7864, 0.9147, 0.9057], ["O", 0.5847, 0.6331, 0.8675], ["La", 0.6579, 0.7153, 0.7262], ["La", 0.0335, 0.0824, 0.7329], ["O", 0.8724, 0.9665, 0.8471], ["O", 0.3872, 0.7087, 0.6363], ["Zn", 0.2977, 0.5598, 0.7233], ["O", 0.4341, 0.4467, 0.6366], ["O", 0.185, 0.3385, 0.962], ["O", 0.911, 0.8627, 0.7065], ["La", 0.1263, 0.3792, 0.7996], ["O", 0.2473, 0.4731, 0.6827], ["O", 0.6331, 0.2784, 0.9618], ["O", 0.6958, 0.3746, 0.8124], ["O", 0.8562, 0.3565, 0.9033], ["O", 0.1837, 0.3696, 0.7444], ["O", 0.4515, 0.7195, 0.7414], ["Zn", 0.4164, 0.5794, 0.6598], ["O", 0.5953, 0.9835, 0.6958], ["La", 0.0378, 0.9042, 0.6637], ["O", 0.9438, 0.4058, 0.7771], ["La", 0.0356, 0.2526, 0.6619], ["O", 0.6414, 0.1405, 0.8524], ["O", 0.1533, 0.6254, 0.7205], ["La", 0.5786, 0.1175, 0.8036], ["O", 0.177, 0.8327, 0.9594], ["O", 0.8355, 0.7115, 0.6355], ["O", 0.023, 0.4728, 0.6379], ["La", 0.9012, 0.5905, 0.7978], ["La", 0.1781, 0.6592, 0.6687], ["O", 0.7989, 0.4005, 0.7066], ["Zn", 0.3653, 0.3941, 0.7581], ["O", 0.5137, 0.487, 0.9594], ["La", 0.6294, 0.3612, 0.7423], ["O", 0.9411, 0.601, 0.8474], ["O", 0.1457, 0.1529, 0.6871], ["O", 0.6365, 0.146, 0.7498], ["O", 0.4332, 0.2769, 0.7773], ["O", 0.8093, 0.1482, 0.6386], ["La", 0.3816, 0.304, 0.6804], ["O", 0.2509, 0.8953, 0.6882], ["La", 0.01, 0.7361, 0.7266], ["Zn", 0.8269, 0.5511, 0.6554], ["O", 0.9978, 0.0074, 0.9596], ["O", 0.4896, 0.455, 0.7239], ["O", 0.8441, 0.6739, 0.9039]]}, "definitions": "The barrier for holes is the channel's valence edge less the insulator's, and that for electrons is the insulator's conduction edge less the channel's. By our own rule, the glass's valence edge passes over one filled level for every 20 anions, which in oxides usually puts it 0.2 to 0.7 eV under the highest, and with nitrogen can put it further. Its conduction edge passes over up to as many empty levels that are spread over fewer than ten atoms.", "run_times": ["r²SCAN and HSE06 on the channel's crystal (4 atoms): 11 s on 16 vCPUs (Intel Xeon).", "melt, quench and vibrations of the glass with PET-MAD, 6 runs (96 atoms): 1,725 to 1,817 s each on 4 vCPUs (AMD EPYC).", "r²SCAN relaxation of the glass in the DFT code, 6 runs (96 atoms): 185 to 885 s each on 16 vCPUs (AMD EPYC).", "levels of the glass in the DFT code, once with HSE06 and twice with dielectric-dependent PBE0, 6 runs (96 atoms): 302 to 584 s each on 16 vCPUs (AMD EPYC, Intel Xeon).", "melt and quench of the insulator on the channel with PET-MAD, 10 runs (273 atoms): 921 to 1,652 s each on 16 vCPUs (AMD EPYC, Intel Xeon).", "r²SCAN relaxation of the stack in the DFT code, 10 runs (363 atoms): 417 to 1,070 s each on 16 vCPUs (AMD EPYC, Intel Xeon)."]}